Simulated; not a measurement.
{"formula": "Ba2ZrRuO6", "space_group": "Fm-3m", "property": "dilute substitutional solute", "of": {"solute": "Co"}, "method": {"name": "r²SCAN supercell, relaxed in a fixed cell and corrected for its strain", "program": "dft", "known_error": "In pure non-magnetic metals, plain r²SCAN missed 22 measured heats of solution by 0.13 eV on average and up to 0.5, 32 changes of volume by 0.6 Å³ and up to 3.8, with transition metals' the worst, and 18 bindings with a vacancy by 0.07 eV and up to 0.2, and all three heats at saturation were 0.3 to 0.7 eV too high; no compound was checked; no magnet was checked in this functional."}, "notes": ["The remaining notes are on the crystal's structure and ground state.", "Without a U, r²SCAN can turn an insulating oxide or halide with moments into a metal.", "r²SCAN can give a metal moments that are too large, or that the real one lacks, and can choose the wrong order."], "caution": "The crystal's structure or ground state is in some doubt; see the notes after the results.", "values": {"replaces": "Zr", "heat_of_solution_from_its_element_eV": -2.63, "chemical_potential_of_the_replaced_atom_for_that_heat_from_its_element_eV": -9.59, "heat_of_solution_at_saturation_eV": -0.3, "change_of_volume_Å3_per_solute_atom": -6.4, "solute_moment_μB": 2.6}, "structure": {"cell": {"a": 8.195}, "sites": [["Ba", "8c", 0.25, 0.25, 0.25], ["Zr", "4a", 0, 0, 0], ["Ru", "4b", 0.5, 0.5, 0.5], ["O", "24e", 0.2554, 0, 0]], "relaxed_in": "r²SCAN", "starting_structure": "a calculated one from the Alexandria database"}, "ground_state": {"method": "r²SCAN", "program": "dft", "energy_above_hull_meV_per_atom": 0, "magnetic_order": "ferromagnetic"}, "notes_on_the_results": {"notes": ["One atom of Co took the place of one of Zr or Ru or Ba or O in a ferromagnetic supercell of 60 atoms that repeats every 10.0 Å, and the atoms were relaxed in the fixed cell. Each of four unlike sites was calculated.", "Its heat of solution on Zr is −2.63 eV, counted from ferromagnetic fcc Co (space group Fm-3m, lower in r²SCAN than its usual form), so dissolving it gives off heat. That is for the growth of the host that favours the solute most, with a chemical potential, counted from the element at 0 K, of −9.59 eV for Zr, in equilibrium with O₂ gas at 1000 K and 1 bar, solid BaZrO₃ from the Materials Project, solid Ba₄ZrRu₃O₁₂ from the Materials Project and solid Ba₅Ru₃O₁₂ (structure by analogy). The heat would be −1.77 eV on Ru, 1.13 eV on Ba and 5.91 eV on O, in the growth that favours each. So those differences needn't be site preferences. The Co prefers the site of Zr to that of Ru by 0.86 eV where the host is grown poorest in Zr or Ru or Ba or O. At saturation the heat on Zr is −0.30 eV, with chemical potentials, counted from the elements at 0 K, of −1.81 eV for Co and −9.07 eV for Zr, in equilibrium with solid BaZrO₃ from the Materials Project, solid Ba₄ZrRu₃O₁₂ from the Materials Project and solid Ba₃CoRu₂O₉ from the Materials Project. With little or no cost even then, it may dissolve far beyond the dilute limit, or form a compound that isn't listed. r²SCAN puts the magnetic metal Co too low in energy beside many of its compounds, so a heat that is counted from it may be some tenths of an eV too high, above all where the solute loses its moment.", "With the Co on Zr, relaxing moves the nearest atoms: 6 O by 0.03 Å outwards. The Co stays on the site, and as nearest neighbours has 6 O at 2.12 Å. By the cell's stress and the host's bulk modulus, each atom of Co would shrink the crystal by 6.4 Å³, or 47% of a mean atom's volume. For the fixed cell's strain, 0.02 eV has been taken off its energy there. The Co has a moment of 2.57 μB, along the host's. It changes the crystal's net moment by +5.00 μB.", "On Ru the Co would change the volume by −5.9 Å³, has next to no moment, and has 6 O at 1.99 Å. On Ba it would change the volume by −2.6 Å³, ends 1.11 Å off the site, has a moment of 2.27 μB along the host's, and has 3 O at 2.03 Å. On O it would change the volume by +13.0 Å³, ends 1.02 Å off the site, has a moment of 1.96 μB along the host's, and has 4 O at 2.25 to 2.32 Å, 1 Ru at 2.27 Å, 1 Ba at 2.44 Å and 1 Zr at 2.49 Å.", "No site between the atoms was calculated. Each cell was relaxed again after the Co had been pushed 0.3 Å off its place, so that no symmetry could hold it. That gained no more than 0.02 eV. A lower form may still have been missed. Zero-point motion and the entropy of vibrations are left out.", "The remaining notes are on the crystal's structure and ground state.", "The Ru ions lie on a symmetry axis and, by a rough count from the net moment, may have their d level partly filled. Uniform strains that split it led to no clearly lower state, but no run started from a Jahn–Teller distortion that alternates from ion to ion. So r²SCAN could have missed a gap that needs such a distortion, or an order of the orbitals or charges.", "The ground state leaves out spin–orbit coupling, which is strong on Ru, and can change or remove the moments, and with them the order and any gap."]}, "run_times": {"this_property": ["Choice of a supercell: 2 s on 16 vCPUs (Intel Xeon).", "r²SCAN single point, 3 runs (10 atoms, 1,152 k-points, spin-polarised): 2.4 to 3.2 min each on 4 vCPUs (Intel Xeon), summing to 8.1 min.", "r²SCAN single point, 12 runs (60 atoms, spin-polarised): from 41 s (3×3×3 k-mesh) to 9.5 min (192 k-points) on 16 vCPUs (Intel Xeon), summing to 39 min.", "r²SCAN relaxation in a fixed cell, 12 runs (60 atoms, 3×3×3 k-mesh, spin-polarised): from 44 s (4 steps) to 16 min (19 steps) on 16 vCPUs, summing to 40 min.", "Together these used 22 vCPU-hours.", "Its runs, timed or not, include those on the perfect crystal, but not any shared ones behind its elements' energies and its competing phases."]}}